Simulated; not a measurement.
{"formula": "C28H24Cl2CuN16O8", "space_group": "P-1", "property": "electric field gradients and quadrupole couplings", "method": {"name": "r²SCAN+rVV10", "program": "dft", "known_error": "In our tests on 74 crystals, none a known magnet or with a U, 83 quadrupole couplings lay typically 10% from the measured ones, but small ones can be far off, and in four salts with nearly degenerate d orbitals Fe's Mössbauer splittings were mostly 1.6 to 3 times too large."}, "notes": ["The gradients are for atoms at rest. Vzz is the tensor's principal value of largest size. A coupling is the size of eQVzz/h, for the isotope's tabulated quadrupole moment Q (Stone, IAEA, INDC(NDS)-0833, 2021). A site's number counts its element's sites in the structure's order.", "The gradients are those of the magnetic state, whose order, uneven filling of the orbitals or slight distortion can give a site a gradient or an asymmetry that the structure's symmetry forbids. Where it makes a site's atoms differ, the largest is given. An NQR line leaves out the hyperfine field of that order, which would split it.", "Our tests had no ²H, and no ¹⁴N in a molecule. Where water or a CH₃, NH₃ or NH₄ group turns, a measured coupling is an average, and can be far smaller.", "The remaining notes are on the crystal's structure and ground state.", "Without a U, the gap in r²SCAN+rVV10 of a compound with moments on an open d shell can be several times too narrow.", "r²SCAN+rVV10 can choose the wrong magnetic order, or give one to a crystal that really has none."], "caution": "Some of these results are doubtful; see the notes after them.", "structure": {"cell": {"a": 8.135, "b": 8.35, "c": 13.23, "alpha": 97.57, "beta": 92.27, "gamma": 117.29}, "sites": [["Cu", "1a", 0, 0, 0], ["C", "2i", 0.0867, 0.7291, 0.0921], ["C", "2i", 0.1819, 0.6292, 0.1016], ["C", "2i", 0.193, 0.8794, 0.3709], ["C", "2i", 0.2013, 0.0028, 0.4546], ["C", "2i", 0.2396, 0.7435, 0.3868], ["C", "2i", 0.2437, 0.846, 0.9556], ["C", "2i", 0.2503, 0.9507, 0.876], ["C", "2i", 0.2586, -0.0139, 0.5516], ["C", "2i", 0.2941, 0.7372, 0.4864], ["C", "2i", 0.3172, 0.6447, 0.0371], ["C", "2i", 0.2874, 0.1304, 0.6417], ["C", "2i", 0.3279, 0.9728, 0.7849], ["C", "2i", 0.3478, 0.7538, 0.9623], ["C", "2i", 0.3486, 0.5954, 0.5093], ["O", "2i", 0.1538, 0.2958, 0.2664], ["O", "2i", 0.2609, 0.267, 0.1035], ["O", "2i", 0.3794, 0.192, 0.2464], ["O", "2i", 0.4599, 0.5008, 0.2384], ["N", "2i", 0.1185, 0.8378, 0.0216], ["N", "2i", 0.1429, 0.0361, 0.8804], ["N", "2i", 0.161, 0.5369, 0.7334], ["N", "2i", 0.1464, 0.1069, 0.7982], ["N", "2i", 0.1945, 0.5131, 0.6521], ["N", "2i", 0.2104, 0.4594, 0.564], ["N", "2i", 0.2577, 0.0676, 0.7399], ["N", "2i", 0.3047, 0.857, 0.5673], ["H", "2i", -0.0192, 0.7212, 0.1411], ["H", "2i", 0.1509, 0.8907, 0.2947], ["H", "2i", 0.1469, 0.5386, 0.1578], ["H", "2i", 0.1663, 0.1111, 0.445], ["H", "2i", 0.2328, 0.6423, 0.3241], ["H", "2i", 0.1943, 0.1889, 0.6305], ["H", "2i", 0.3539, 0.5165, 0.4383], ["H", "2i", 0.3948, 0.5697, 0.0443], ["H", "2i", 0.4186, 0.9267, 0.7492], ["H", "2i", 0.4484, 0.7664, 0.9086], ["H", "2i", 0.4295, 0.2417, 0.6487], ["H", "2i", 0.4845, 0.6626, 0.5556], ["Cl", "2i", 0.313, 0.3136, 0.2146]], "relaxed_in": "r²SCAN+rVV10", "starting_structure": "a measured one from the Crystallography Open Database"}, "values": {"sites": {"Cu": {"Vzz_1e21_V_per_m2": -10.5, "asymmetry": 0.14, "Vzz_axis": "at 89° to its shortest bond (to N)", "isotope": "63Cu", "quadrupole_coupling_size_MHz": 56.0, "highest_NQR_line_MHz": 28.1}, "C1": {"Vzz_1e21_V_per_m2": 3.24, "asymmetry": 0.95}, "C2": {"Vzz_1e21_V_per_m2": 3.03, "asymmetry": 0.08}, "C3": {"Vzz_1e21_V_per_m2": 3.96, "asymmetry": 0.03}, "C4": {"Vzz_1e21_V_per_m2": 2.69, "asymmetry": 0.18}, "C5": {"Vzz_1e21_V_per_m2": 2.83, "asymmetry": 0.1}, "C6": {"Vzz_1e21_V_per_m2": -2.28, "asymmetry": 0.93}, "C7": {"Vzz_1e21_V_per_m2": -1.65, "asymmetry": 0.05}, "C8": {"Vzz_1e21_V_per_m2": 2.51, "asymmetry": 0.49}, "C9": {"Vzz_1e21_V_per_m2": 2.7, "asymmetry": 0.56}, "C10": {"Vzz_1e21_V_per_m2": 4.17, "asymmetry": 0.03}, "C11": {"Vzz_1e21_V_per_m2": 3.96, "asymmetry": 0.25}, "C12": {"Vzz_1e21_V_per_m2": -2.9, "asymmetry": 0.12}, "C13": {"Vzz_1e21_V_per_m2": 3.01, "asymmetry": 0.24}, "C14": {"Vzz_1e21_V_per_m2": 3.62, "asymmetry": 0.35}, "O1": {"Vzz_1e21_V_per_m2": 19.5, "asymmetry": 0.02, "isotope": "17O", "quadrupole_coupling_size_MHz": 12.1, "highest_NQR_line_MHz": 3.62}, "O2": {"Vzz_1e21_V_per_m2": 20.0, "asymmetry": 0.05, "isotope": "17O", "quadrupole_coupling_size_MHz": 12.4, "highest_NQR_line_MHz": 3.71}, "O3": {"Vzz_1e21_V_per_m2": 19.5, "asymmetry": 0.02, "isotope": "17O", "quadrupole_coupling_size_MHz": 12.1, "highest_NQR_line_MHz": 3.62}, "O4": {"Vzz_1e21_V_per_m2": 19.5, "asymmetry": 0.03, "isotope": "17O", "quadrupole_coupling_size_MHz": 12.1, "highest_NQR_line_MHz": 3.62}, "N1": {"Vzz_1e21_V_per_m2": -5.19, "asymmetry": 0.09, "isotope": "14N", "quadrupole_coupling_size_MHz": 2.57, "highest_NQR_line_MHz": 1.98}, "N2": {"Vzz_1e21_V_per_m2": -5.55, "asymmetry": 0.83, "isotope": "14N", "quadrupole_coupling_size_MHz": 2.74, "highest_NQR_line_MHz": 2.63}, "N3": {"Vzz_1e21_V_per_m2": 4.79, "asymmetry": 0.44, "isotope": "14N", "quadrupole_coupling_size_MHz": 2.37, "highest_NQR_line_MHz": 2.04}, "N4": {"Vzz_1e21_V_per_m2": -8.05, "asymmetry": 0.96, "isotope": "14N", "quadrupole_coupling_size_MHz": 3.98, "highest_NQR_line_MHz": 3.94}, "N5": {"Vzz_1e21_V_per_m2": 1.59, "asymmetry": 0.84, "isotope": "14N", "quadrupole_coupling_size_MHz": 0.785, "highest_NQR_line_MHz": 0.754}, "N6": {"Vzz_1e21_V_per_m2": 9.9, "asymmetry": 0.53, "isotope": "14N", "quadrupole_coupling_size_MHz": 4.89, "highest_NQR_line_MHz": 4.32}, "N7": {"Vzz_1e21_V_per_m2": -4.88, "asymmetry": 0.74, "isotope": "14N", "quadrupole_coupling_size_MHz": 2.41, "highest_NQR_line_MHz": 2.26}, "N8": {"Vzz_1e21_V_per_m2": -9.57, "asymmetry": 0.22, "isotope": "14N", "quadrupole_coupling_size_MHz": 4.73, "highest_NQR_line_MHz": 3.81}, "H1": {"Vzz_1e21_V_per_m2": 2.71, "asymmetry": 0.08, "isotope": "2H", "quadrupole_coupling_size_MHz": 0.187, "highest_NQR_line_MHz": 0.144}, "H2": {"Vzz_1e21_V_per_m2": 2.85, "asymmetry": 0.05, "isotope": "2H", "quadrupole_coupling_size_MHz": 0.197, "highest_NQR_line_MHz": 0.15}, "H3": {"Vzz_1e21_V_per_m2": 2.84, "asymmetry": 0.05, "isotope": "2H", "quadrupole_coupling_size_MHz": 0.196, "highest_NQR_line_MHz": 0.15}, "H4": {"Vzz_1e21_V_per_m2": 2.81, "asymmetry": 0.06, "isotope": "2H", "quadrupole_coupling_size_MHz": 0.194, "highest_NQR_line_MHz": 0.148}, "H5": {"Vzz_1e21_V_per_m2": 2.84, "asymmetry": 0.07, "isotope": "2H", "quadrupole_coupling_size_MHz": 0.196, "highest_NQR_line_MHz": 0.151}, "H6": {"Vzz_1e21_V_per_m2": 2.7, "asymmetry": 0.09, "isotope": "2H", "quadrupole_coupling_size_MHz": 0.187, "highest_NQR_line_MHz": 0.144}, "H7": {"Vzz_1e21_V_per_m2": 2.71, "asymmetry": 0.07, "isotope": "2H", "quadrupole_coupling_size_MHz": 0.187, "highest_NQR_line_MHz": 0.143}, "H8": {"Vzz_1e21_V_per_m2": 2.84, "asymmetry": 0.03, "isotope": "2H", "quadrupole_coupling_size_MHz": 0.196, "highest_NQR_line_MHz": 0.148}, "H9": {"Vzz_1e21_V_per_m2": 2.84, "asymmetry": 0.07, "isotope": "2H", "quadrupole_coupling_size_MHz": 0.196, "highest_NQR_line_MHz": 0.151}, "H10": {"Vzz_1e21_V_per_m2": 2.82, "asymmetry": 0.06, "isotope": "2H", "quadrupole_coupling_size_MHz": 0.195, "highest_NQR_line_MHz": 0.149}, "H11": {"Vzz_1e21_V_per_m2": 2.66, "asymmetry": 0.09, "isotope": "2H", "quadrupole_coupling_size_MHz": 0.184, "highest_NQR_line_MHz": 0.142}, "H12": {"Vzz_1e21_V_per_m2": 2.64, "asymmetry": 0.05, "isotope": "2H", "quadrupole_coupling_size_MHz": 0.182, "highest_NQR_line_MHz": 0.139}, "Cl": {"Vzz_1e21_V_per_m2": 0.75, "asymmetry": 0.51, "isotope": "35Cl", "quadrupole_coupling_size_MHz": 1.47, "highest_NQR_line_MHz": 0.768}}}, "ground_state": {"method": "r²SCAN+rVV10", "program": "dft", "energy_above_hull_meV_per_atom": 506, "magnetic_order": "ferromagnetic", "kind_of_order_is_decided_in_this_method": false}, "notes_on_the_results": {"notes": ["By Löwdin's projections, Cu's d orbitals hold 9.31 electrons, and dxy + dx²−y² − (dxz + dyz)/2 − dz² is −0.56, with z along the axis of Vzz. These counts move charge from anions to cations, so they compare only between sites with like neighbours, and to about 0.03 electron. A positive imbalance makes Vzz more positive, but uneven p orbitals, which aren't counted, often outweigh it.", "Where the asymmetry is near 1, Vzz's sign and axis say little.", "The remaining notes are on the crystal's structure and ground state.", "Its volume ends 5% smaller than in the measured structure from which it began. The calculation leaves out thermal and zero-point expansion.", "The magnetic order is undecided, since the lowest states are too close to rank with confidence. The spins lie 8.1 Å or more apart and hardly couple, so they would be paramagnetic at all but the lowest temperatures."]}, "run_times": {"this_property": ["r²SCAN+rVV10 single point with electric field gradients (79 atoms, 80 k-points, spin-polarised): 4.0 min on 16 vCPUs (Intel Xeon).", "r²SCAN+rVV10 single point (79 atoms, 80 k-points, spin-polarised): 2.8 min on 16 vCPUs (AMD EPYC).", "Together these used 1.8 vCPU-hours."]}}